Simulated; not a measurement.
{"formula": "AgCd2GaO4", "space_group": "I-42m", "property": "Raman spectrum", "method": {"name": "harmonic modes at Γ, from force constants by perturbation theory in r²SCAN", "program": "The DFT code, with our own scripts for the modes and their symmetries", "known_error": "In our tests on 8 metals, half of 23 measured Raman lines were met within 2.1%, but three were 13 to 15% off."}, "notes": ["Only a few kinds of bond are examined in naming a mode's motion, so it may also stretch others.", "The lines' areas aren't calculated.", "The k-points can move a metal's low modes far: in our tests a denser mesh raised one by half in one metal, and made a large imaginary one real in another.", "The remaining notes are on the crystal's structure and ground state.", "r²SCAN puts Cu's and Ag's filled d levels too high, so such a compound's gap is typically 0.8 to 1.5 eV too narrow, and can close."], "caution": "Some of these results are doubtful; see the notes after them.", "structure": {"cell": {"a": 5.182, "c": 8.828}, "sites": [["Ag", "2a", 0, 0, 0], ["Cd", "4d", 0, 0.5, 0.25], ["Ga", "2b", 0, 0, 0.5], ["O", "8i", 0.2083, 0.2083, 0.382]], "relaxed_in": "r²SCAN", "starting_structure": "a calculated one, made by putting other elements into a structure from the Materials Project or the Crystallography Open Database and relaxing it with the learned potential PET-OMat"}, "values": {"lines_allowed_by_symmetry": 14, "strongest_line_cm-1": null, "strongest_line_percent_of_area": null, "strongest_line_efficiency_1e-9_per_cm_per_sr": null, "total_efficiency_1e-9_per_cm_per_sr": null, "lines": [{"frequency_cm-1": 36, "symmetry": "B2", "kinetic_energy_and_motion": "Ag 76%"}, {"frequency_cm-1": 54, "symmetry": "E", "kinetic_energy_and_motion": "Ag 56%, Cd 34%"}, {"frequency_cm-1": 86, "symmetry": "B1", "kinetic_energy_and_motion": "Cd 96%"}, {"frequency_cm-1": 130, "symmetry": "E", "kinetic_energy_and_motion": "Cd 81%"}, {"frequency_cm-1": 178, "symmetry": "E", "kinetic_energy_and_motion": "Ga 38%, O 26%, Ag 18%"}, {"frequency_cm-1": 201, "symmetry": "B2", "kinetic_energy_and_motion": "Cd 42%, Ga 33%, O 24%; shifts GaO₄ groups"}, {"frequency_cm-1": 272, "symmetry": "B2", "kinetic_energy_and_motion": "O 71%, Ga 28%; bends GaO₄ groups"}, {"frequency_cm-1": 293, "symmetry": "E", "kinetic_energy_and_motion": "O 72%; turns GaO₄ groups"}, {"frequency_cm-1": 344, "symmetry": "A1", "kinetic_energy_and_motion": "O 100%; bends GaO₄ groups"}, {"frequency_cm-1": 414, "symmetry": "E", "kinetic_energy_and_motion": "O 86%; bends GaO₄ groups"}, {"frequency_cm-1": 449, "symmetry": "B1", "kinetic_energy_and_motion": "O 96%; bends GaO₄ groups"}, {"frequency_cm-1": 574, "symmetry": "B2", "kinetic_energy_and_motion": "O 86%; stretches Ga–O antisymmetrically"}, {"frequency_cm-1": 595, "symmetry": "E", "kinetic_energy_and_motion": "O 86%; stretches Ga–O antisymmetrically"}, {"frequency_cm-1": 645, "symmetry": "A1", "kinetic_energy_and_motion": "O 100%; stretches Ga–O symmetrically"}], "optical_modes_by_where_symmetry_allows_them": {"Raman": "2A1 + 2B1", "Raman and infrared": "4B2 + 6E", "neither Raman nor infrared": "A2"}}, "ground_state": {"method": "r²SCAN", "program": "dft", "energy_above_hull_meV_per_atom": 80, "magnetic_order": "none"}, "notes_on_the_results": {"notes": ["In r²SCAN the crystal has no gap, so any laser would be in resonance.", "A separate calculation of its harmonic spectrum, by frozen waves, found no imaginary mode at its own wavevectors."]}, "run_times": {"this_property": ["r²SCAN DFPT Γ-point phonons with their ground state (8 atoms, 800 k-points): 18 min on 16 vCPUs (Intel Xeon)."]}}